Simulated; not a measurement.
{"formula": "Ti3MoMn2", "space_group": "P4/mmm", "property": "magnetic moments under pressure", "method": {"name": "r²SCAN, from cells of slightly less and more volume with the shape and atoms relaxed, at 0 K", "program": "dft", "known_error": "In our tests of r²SCAN on three strongly magnetic metals, the net moment's fall with pressure was within 12% of the measured one in two of them, but three times too small in YFe₂, and in 29 crystals whose d ln m/d ln V was 1 or more, another meta-GGA found no magnetic order in half, and typically differed by a factor of two in the rest."}, "notes": ["r²SCAN can give V, Cr or Mn moments that are too large, or that the real metal lacks, and may then make it far too soft. In one test, on ten metals in which a third or more of the atoms were of those elements and had at least 1 μB, three bulk moduli were 24 to 43% below the measured ones, and the rest within 18%.", "The remaining notes are on the crystal's structure and ground state.", "r²SCAN can give a metal moments that are too large, or that the real one lacks, and can choose the wrong order.", "r²SCAN's large moments on Mn made several metals' volumes over 5% too large in our tests."], "structure": {"cell": {"a": 3.191, "c": 9.091}, "sites": [["Ti", "1a", 0, 0, 0], ["Ti", "2g", 0, 0, 0.3365], ["Mo", "1d", 0.5, 0.5, 0.5], ["Mn", "2h", 0.5, 0.5, 0.1573]], "relaxed_in": "r²SCAN", "starting_structure": "a calculated one from the Alexandria database"}, "values": {"log_moment_slope_with_log_volume": 1.37, "hydrostatic_bulk_modulus_GPa": 102}, "ground_state": {"method": "r²SCAN", "program": "dft", "energy_above_hull_meV_per_atom": 24, "magnetic_order": "antiferromagnetic"}, "notes_on_the_results": {"notes": ["With 2% less and more volume (steps of 0.02 in ln V), and the shape and atoms relaxed, in the same magnetic order, the pressure changes by +2.09 and −2.01 GPa, which is a bulk modulus of 102 GPa. Each 1% of volume changes a by 0.37% and c by 0.26%.", "The integral of the spin density's size, which is 1.58 μB per atom, changes by −2.87% when squeezed and by +2.60% when stretched, so d ln m/d ln V is 1.37."]}, "run_times": {"this_property": ["r²SCAN relaxation in a fixed cell, 7 runs (12 atoms, 484 k-points, spin-polarised): from 24 s to 49 s (both of those: 3 steps) on 16 vCPUs (Intel Xeon), summing to 4.3 min."]}}